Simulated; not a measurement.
{"formula": "Sr4PbSe5", "space_group": "I4/m", "property": "effective masses", "method": {"name": "r²SCAN+rVV10 without spin–orbit coupling or phonons, as the bare bands' conductivity masses, averaged over each edge's carriers at 300 K", "program": "The DFT code and BoltzTraP2 26.3.1", "known_error": "Without spin–orbit coupling, masses in compounds of Tl, Pb, Bi, Po or At can be far off, and in our tests on two lead chalcogenides were about four times the measured ones or more."}, "notes": ["A carrier's mass is the harmonic mean over directions.", "The distance to the next band is the least at one k-point, among the states within 0.1 eV of the edge.", "Spin–orbit coupling on its heavy atoms can change the masses markedly.", "Values are capped at 50 mₑ. A heavier mass is only rough, and the interpolation's noise can make it far too light.", "Coordinates of k are in the reciprocal axes of the conventional cell.", "The remaining notes are on the crystal's structure and ground state.", "The gap in r²SCAN+rVV10 is typically 20 to 30% too narrow, by our tests.", "With spin–orbit coupling a gap in r²SCAN+rVV10 is usually too narrow, so it needn't be nearer the real one than the gap without."], "values": {"electron_mass_mₑ": 0.26, "electron_masses_by_direction_mₑ": {"in the ab plane": "over 50", "along c": 0.087}, "electron_density_of_states_mass_mₑ": 4.4, "effective_density_of_conduction_states_at_300_K_per_cm3": 2.3e+20, "conduction_bottom_at": "zone-boundary point k = (0.5, 0, 0.5)", "distance_to_the_next_conduction_band_eV": 0.72, "hole_mass_mₑ": 0.42, "hole_masses_by_direction_mₑ": {"in the ab plane": 13, "along c": 0.14}, "hole_density_of_states_mass_mₑ": 3.2, "effective_density_of_valence_states_at_300_K_per_cm3": 1.4e+20, "valence_top_at": "zone-boundary point k = (0.5, 0.5, 0.5)", "distance_to_the_next_valence_band_eV": 0.67}, "structure": {"cell": {"a": 9.848, "c": 6.219}, "sites": [["Sr", "8h", 0.2008, 0.3988, 0], ["Pb", "2a", 0, 0, 0], ["Se", "2b", 0, 0, 0.5], ["Se", "8h", 0.0999, 0.6997, 0]], "relaxed_in": "r²SCAN+rVV10", "starting_structure": "a calculated one from the Alexandria database"}, "ground_state": {"method": "r²SCAN+rVV10", "program": "dft", "energy_above_hull_meV_per_atom": 4, "magnetic_order": "none"}, "notes_on_the_results": {"notes": ["Electrons, whose edge lies at the zone-boundary point k = (0.5, 0, 0.5): 65 mₑ in the ab plane and 0.087 along c, with a harmonic mean of 0.26. Their density-of-states mass, with all bands and valleys, is 4.43 mₑ. At the edge's own wavevector, the next band lies 0.88 eV higher. Among the states within 0.1 eV of the edge, that vertical distance falls to about 0.72 eV."]}, "run_times": {"this_property": ["r²SCAN+rVV10 single point with band energies, 2 runs (10 atoms, 32 k-points): 10 s (bands at 1 k-point) and 15 s (bands at 31 k-points) on 4 vCPUs (Intel Xeon).", "r²SCAN+rVV10 single point with band energies, 5 runs (10 atoms, 32 k-points): from 11 s (bands at 261 k-points) to 23 s (bands at 320 k-points) on 16 vCPUs, summing to 76 s.", "BoltzTraP2, band interpolation and Boltzmann transport (10 atoms, 4 bands, 729 irreducible k-points): 19 s on 4 vCPUs (AMD EPYC).", "Together these used 23 vCPU-minutes."]}}